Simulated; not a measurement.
{"formula": "Ba7Te5Se", "space_group": "Cmcm", "property": "magnetic ground state among collinear orders", "method": {"name": "r²SCAN+rVV10", "program": "dft", "known_error": "On metals with no moment on V to Ni or in an f shell in our tests, it told rightly whether a magnet has a net moment or is an antiferromagnet in 4 of 7, gave moments to 7 of 18 that have no magnetic order, and made weak magnets' moments several times too large. Its competing phases and elements may have used any of our builds. Put on one zero, their energies agreed within 0.13 meV per atom in nine of ten, but about one magnetic run in fifty ended in another state."}, "notes": ["The moments are spins alone, and a site's is that within a sphere whose radius is about 0.4 of its atom's shortest bond.", "A label such as Ba1 counts that element's sites, in the structure's order.", "The values with spin–orbit coupling rest on a further run, with no atom moved and the spins started along c. All the others leave it out.", "r²SCAN+rVV10 can give a metal moments that are too large, or that the real one lacks, and can choose the wrong order."], "caution": "Some of these results are doubtful; see the notes after them.", "values": {"magnetic_order": "ferromagnetic", "kind_of_order_is_decided_in_this_method": false, "net_moment_μB_per_formula_unit": 1.01, "magnetisation_T": 0.021, "site_moments_μB": {"Ba1": 0.08, "Ba3": 0.06}, "spin_polarisation_at_fermi_level_percent": -4, "with_spin_orbit": {"net_spin_moment_μB_per_formula_unit": 0.95}, "without_it_on_the_same_k_points": {"net_spin_moment_μB_per_formula_unit": 0.95}, "list_of_orders": [{"order": "parallel spins", "energy_meV_per_magnetic_atom": 0}, {"order": "no moments", "energy_meV_per_magnetic_atom": 72}]}, "structure": {"cell": {"a": 4.834, "b": 16.092, "c": 28.919}, "sites": [["Ba", "4c", 0, 0.4485, 0.25], ["Ba", "8f", 0, 0.0844, 0.6073], ["Ba", "8f", 0, 0.188, 0.1832], ["Ba", "8f", 0, 0.3613, 0.5361], ["Te", "4a", 0, 0, 0], ["Te", "8f", 0, 0.2754, 0.0762], ["Te", "8f", 0, 0.4496, 0.6469], ["Se", "4c", 0, 0.7981, 0.25]], "relaxed_in": "r²SCAN+rVV10", "starting_structure": "a calculated one from the Alexandria database"}, "ground_state": {"method": "r²SCAN+rVV10", "program": "dft", "energy_above_hull_meV_per_atom": 90}, "notes_on_the_results": {"notes": ["By their coarse meshes of k-points, the list's energies can be several meV off.", "The polarisation is averaged over about 0.1 eV, and is negative since it favours the minority spin.", "The magnetic order is undecided, since a rougher run with opposed spins, which are slight within the atomic spheres, ended near or below parallel spins and wasn't followed up. The values are for the lowest of the other states.", "No state is clearly lower than this one, of those found from eight collinear starts. The list's distances and energies, per magnetic atom, are from rougher runs with fewer k-points, on the structure relaxed from parallel spins. With the two compared states relaxed and with the full k-points, the best other state lies 69 meV per magnetic atom higher. Most of the moment lies outside the spheres of the atoms that count as magnetic, so these energies aren't couplings between those atoms' spins. One rougher run, whose opposed spins are slight within the atomic spheres, ended 0.9 meV per magnetic atom below parallel spins, and isn't counted among the other states. So parallel spins may lead by less or not at all. The atoms that count as magnetic here are 3/7 of the Ba."]}}